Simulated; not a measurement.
{"formula": "La3YS4", "space_group": "C2/m", "property": "barrier to an atom's migration", "of": {"atom": "S", "mechanism": "interstitial", "path": "the easiest"}, "method": {"name": "r²SCAN in a supercell, on paths from nudged elastic bands in the learned potential PET-MAD", "program": "The DFT code, with UPET 0.3.1 and ASE 3.30 for the paths", "known_error": ""}, "notes": ["The barrier is the least energy, above the lowest form of one isolated interstitial, at which the hops that were found join into an endless path. The energy to make the interstitial, its binding to other defects, and zero-point motion are left out.", "The supercell has 48 atoms and repeats every 10.8 Å, with the crystal's lattice held. The interstitial is neutral, since the crystal is a metal.", "The potential's own figures and the hops' lengths come from structures that the learned potential PET-MAD relaxed and DFT didn't. The potential was trained on r²SCAN.", "The limiting hop is that of DFT's path, and needn't be the one that sets the potential's own barrier.", "The search follows a limited number of forms and hops, and can miss a lower path.", "Fixed settings of the search for hops, unless a run says otherwise: BFGS relaxes the defect's forms to 0.015 eV/Å or for 150 steps, whichever comes first. Each hop is first relaxed halfway along, in up to 5 of the roomiest ways past the atoms in between. Only hops that may bear on a barrier, and a few more, get a band, by one of those ways. Another way gets one only if its middle lies below that band's top, so a lower way can be missed. A band starts with 5 to 9 images between its ends, and has springs of 1 eV/Å² and the improved tangent. FIRE moves it to 0.3 eV/Å or for 25 steps, and then, with its top image climbing and looser limits for the others, to 0.04 eV/Å or for 80 steps. A band that passes a resting place is split there. A top image that hasn't settled is then moved on its own, by BFGS. A hop is given up if its ends relax to other places, if over 0.12 eV/Å is left on its top image, or if an atom jumps over 2.2 Å between images. In a larger cell BFGS relaxes each form and saddle to 0.01 eV/Å or for 110 steps, with a saddle kept from moving along its unstable mode, or along its band if none is found. It counts as lost there if its fastest atom's distance to one of its 4 nearest neighbours changes by over 0.3 Å. Any band still running 120 minutes into the search is stopped, and so is any relaxation at 180 minutes.", "Fixed settings of the denser bands in PET-MAD: up to 12 hops that still have no saddle, and may decide the easiest path or the barrier that was asked for, get such bands from two starts, and keep the lower. Those have 7 to 35 images between their ends, whatever number the run has set, and springs of 5 eV/Å². FIRE moves them whole for up to 250 steps, and only then do their top images climb, by BFGS. They are given up 220 minutes into the search, and in this potential the search's other two limits on time are 180 minutes longer than usual.", "Fixed settings of DFT's correction of a hop: it takes up to 10 quasi-Newton steps, which start from the potential's force constants and move no atom over 0.2 Å. They end once the next is predicted to change the energy by under 0.02 eV, or 0.06 after the last that is allowed, and that change is added. A saddle whose first forces reach 0.15 eV/Å (rms) is also tested by a step off it, if any step is left."], "caution": "Some of these results are doubtful; see the notes after them.", "values": {"barrier_eV": 0.88, "path_crosses_the_crystal": "along b", "hops_calculated_in_DFT": [{"between": "form B and form C", "atoms_move_by_Å": [2.47, 2.46], "saddle_above_the_lowest_form_eV": 0.88}, {"between": "form C and form C", "atoms_move_by_Å": [2.46, 2.46], "saddle_above_the_lowest_form_eV": 1.07}, {"between": "form B and form B", "atoms_move_by_Å": [2.47, 2.46], "saddle_above_the_lowest_form_eV": 1.07}], "energy_above_the_lowest_form_eV": {"form A": 0.0, "form B": 0.11, "form C": 0.12}, "neighbours_of_the_atom_that_moves_farthest": {"at_the_limiting_saddle": "1 Y at 2.51 Å and 2 La at 2.63 to 2.67 Å", "nearest_other_atom_there": "S at 2.88 Å", "nearest_Y_there_had_they_not_moved": "2.23 Å"}, "by_the_learned_potential_alone": {"barrier_without_size_correction_eV": 0.81, "energies_along_the_limiting_hop_without_size_correction_eV": [0.13, 0.3, 0.65, 0.84, 0.65, 0.32, 0.16], "limiting_hop_bows_by_Å": 0.1}}, "structure": {"cell": {"a": 13.63, "b": 4.092, "c": 7.101, "beta": 100.11}, "sites": [["La", "2a", 0, 0, 0], ["La", "4i", 0.2541, 0, 0.7531], ["Y", "2d", 0, 0.5, 0.5], ["S", "4i", 0.1173, 0, 0.3861], ["S", "4i", 0.3783, 0, 0.1398]], "relaxed_in": "r²SCAN", "starting_structure": "a guess, made by putting other elements into another crystal's structure, and relaxing or resizing it with learned potentials"}, "ground_state": {"method": "r²SCAN", "program": "dft", "energy_above_hull_meV_per_atom": 7, "magnetic_order": "none"}, "notes_on_the_results": {"notes": ["As the potential relaxes it in this supercell, without DFT, the interstitial can rest in several forms. Form A is at (0.19, 0.00, 0.06), with 4 La at 2.62 Å and 4 S at 2.85 to 2.91 Å. Form B, which is 0.13 eV higher, is at (0.57, 0.00, 0.20), with 1 Y at 2.53 Å, 3 La at 2.62 Å and 4 S at 2.85 to 2.93 Å. Form C, which is 0.15 eV higher, is at (0.32, 0.00, 0.44), with 1 Y at 2.54 Å, 3 La at 2.63 Å and 4 S at 2.81 to 2.95 Å. Form D, which is 0.55 eV higher, is at (0.06, 0.00, 0.67), with 2 Y at 2.55 Å, 2 La at 2.65 Å and 4 S at 2.76 to 2.86 Å.", "The search found no way from form A onto the endless path that is as low as the path itself, whose forms lie about 0.1 eV or more above that one. That difference is part of the barrier, which therefore suits interstitials that have had time to settle among their forms. One that is already on the path moves more easily. For the interstitial, DFT's energy is that of a structure which the potential relaxed and DFT didn't, since DFT's forces on it were already small.", "The barrier isn't corrected for the strain between the defect and its periodic copies, which is often worth 0.1 eV. The potential's correction, from a cell of 288 atoms (21.3 Å), wasn't applied, since its energies shift there against each other by up to 0.21 eV, which is more than strain would explain, so the cell's size may matter more than usual. With the larger cell's energies, the potential's own barrier would go from 0.81 to 0.64 eV. No elastic band was run there, and its forms and saddles were only relaxed again, so one of them may have turned into another.", "On the potential's interstitial and saddle, r²SCAN found forces of 0.10 eV/Å (rms). Relaxing the saddle in r²SCAN moved atoms by up to 0.10 Å. That took 2 steps for the saddle.", "Of 40 candidate hops, the potential has a finished band for 31. With no correction for the cell's size, it has the limiting hop's top at 0.84 eV. The lowest hops that this calculation left to the potential are one from form B to form C, of 2.73 Å in the ac plane, with its top at 0.83 eV; one from form A to form D, in which 2 atoms move together, by 2.64 and 2.28 Å, at 0.87 eV; one from form A to form B, in which 2 atoms move together, by 2.53 and 2.51 Å, at 1.03 eV. Those with no finished band include one from form C to form C, of 2.98 Å, whose roughly relaxed middle lies at 1.73 eV.", "By the potential alone, on structures that it relaxed and with its size corrections, joining hops into one network in the (201) plane takes 0.35 eV more than its own easiest path.", "Joining hops into one network in all three directions takes 1.39 eV, by a calculation that rests partly on structures which only the potential relaxed.", "In the supercell the potential has 0.84 eV for the saddle that limits its own easiest path, and on the same structures, with no atom moved, a second potential, PET-OMat, has 0.81 eV."]}, "run_times": {"this_property": ["The learned potential PET-MAD, relaxations and nudged elastic bands for an interstitial's hops, then single points of the smaller cell in PET-OMat (49 atoms, at least 31 paths, minima and saddles relaxed again with 289 atoms): 64 min on 16 vCPUs (Intel Xeon).", "The learned potential PET-MAD, finite-difference Hessian to precondition DFT's steps, 6 runs (49 atoms): 22 to 28 s each on 4 vCPUs (AMD EPYC), summing to 2.5 min.", "r²SCAN single point, 12 runs (49 atoms, 45 k-points): 42 s to 2.2 min each on 16 vCPUs (Intel Xeon), summing to 14 min.", "Together these used 21 vCPU-hours."]}}